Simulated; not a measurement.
{"formula": "NaBiO3", "space_group": "R-3", "property": "Seebeck coefficient against doping and temperature", "of": {"carriers": "holes"}, "method": {"name": "Boltzmann equation at a constant relaxation time, on r²SCAN's bands with spin–orbit coupling", "program": "The DFT code and BoltzTraP2 26.3.1", "known_error": "In our only tests with gaps over 1 eV in r²SCAN, on three oxides and TiCoSb, whose gaps reach 2.2 eV, it fell short of all 14 measured coefficients, typically by a third."}, "notes": ["BoltzTraP2 interpolated the bands from 104 k-points that symmetry leaves distinct, and misses further points near the edges by about 3 meV.", "Each mass is that of one parabolic band with as many holes and the same conductivity or Seebeck coefficient.", "The values without an axis are for grains of all orientations side by side.", "While one sign of carrier conducts, the coefficient depends on how the relaxation time changes with energy, and not on its length. The second set of values has scattering in proportion to the density of states, which in doped crystals missed measurements by more, nearly always falling short, and sometimes had the wrong sign.", "Doping only moves the Fermi level in the static crystal's bands, which is crude at 10²¹ per cm³. Phonon drag and polarons are left out, and whether the crystal can be so doped or so heated isn't calculated.", "The remaining notes are on the crystal's structure and ground state.", "The gap in r²SCAN is typically 20 to 30% too narrow, by our tests."], "caution": "Some of these results are doubtful; see the notes after them.", "values": {"net_doping_per_cm3": [1e+18, 1e+19, 1e+20, 1e+21], "seebeck_coefficient_microvolt_per_K": {"300 K": [840, 642, 443, 246], "600 K": [909, 711, 513, 315], "900 K": [937, 751, 552, 355]}, "seebeck_coefficient_with_scattering_by_density_of_states_microvolt_per_K": {"300 K": [787, 589, 391, 198], "600 K": [897, 699, 501, 306], "900 K": [-280, 738, 564, 368]}, "seebeck_coefficient_by_axis_microvolt_per_K": {"a": {"300 K": [842, 643, 445, 248], "600 K": [913, 715, 517, 319], "900 K": [939, 752, 554, 356]}, "c": {"300 K": [834, 636, 438, 239], "600 K": [895, 697, 498, 300], "900 K": [929, 746, 548, 351]}}, "conductivity_over_relaxation_time_1e18_per_ohm_m_s": {"300 K": [0.0021, 0.021, 0.21, 2.0], "600 K": [0.0012, 0.012, 0.12, 1.1], "900 K": [0.0009, 0.009, 0.09, 0.88]}, "conductivity_over_relaxation_time_by_axis_1e18_per_ohm_m_s": {"a": {"300 K": [0.0024, 0.024, 0.24, 2.3], "600 K": [0.0014, 0.014, 0.14, 1.3], "900 K": [0.0011, 0.011, 0.11, 1.1]}, "c": {"300 K": [0.0015, 0.015, 0.15, 1.4], "600 K": [0.00075, 0.0075, 0.075, 0.72], "900 K": [0.00055, 0.0054, 0.054, 0.53]}}, "fermi_level_below_the_valence_band_top_eV": {"300 K": [-0.21, -0.15, -0.09, -0.03], "600 K": [-0.47, -0.35, -0.23, -0.11], "900 K": [-0.74, -0.56, -0.38, -0.2]}, "conductivity_mass_in_electron_masses": {"300 K": [13, 13, 13, 14], "600 K": [24, 24, 24, 25], "900 K": [31, 31, 31, 32]}, "seebeck_mass_in_electron_masses": {"300 K": [15, 15, 15, 14], "600 K": [12, 13, 13, 12], "900 K": [11, 11, 11, 11]}, "highest_power_factor_over_relaxation_time_1e10_W_per_m_K2_s": {"300 K": 12, "600 K": 11, "900 K": 11}, "doping_at_that_power_factor_per_cm3": {"300 K": 1e+21, "600 K": 1e+21, "900 K": 1e+21}, "seebeck_coefficient_at_that_power_factor_microvolt_per_K": {"300 K": 246, "600 K": 315, "900 K": 355}, "gap_of_these_bands_eV": 1.74}, "structure": {"cell": {"a": 5.586, "c": 15.893}, "sites": [["Na", "6c", 0, 0, 0.1388], ["Bi", "6c", 0, 0, 0.3433], ["O", "18f", 0.0169, 0.3869, 0.9254]], "relaxed_in": "r²SCAN", "starting_structure": "a measured one from the Crystallography Open Database"}, "ground_state": {"method": "r²SCAN", "program": "dft", "energy_above_hull_meV_per_atom": 0, "magnetic_order": "none"}, "notes_on_the_results": {"notes": ["The undoped crystal's own electrons and holes change the coefficient by 10 μV/K or more up to 10¹⁸ per cm³ at 900 K, and the second set's often at heavier doping and lower temperature too. Those values hang on the gap, and on giving electrons and holes the same relaxation time. r²SCAN usually makes a gap too narrow. HSE06 gives these bands a gap of 2.66 eV.", "The holes are so heavy that they may hop rather than move in bands, which the calculation assumes.", "The bands have a gap of 1.74 eV, against a gap of 1.72 eV without spin–orbit coupling.", "Within 0.3 eV of their top, the valence bands have maxima at a point near k = (0.56, −0.4, 0.36) (6 valleys), at a point near k = (0.19, 0.08, 0.71) (6 valleys, 0.02 eV lower), at the zone-boundary point k = (0, 0, 1.5) (one valley, 0.07 eV lower), at a point near k = (0.38, −0.19, 1.14) (6 valleys, 0.12 eV lower) and further off at other points. Here k is in the reciprocal axes of the conventional cell. Valleys with a barrier of under 15 meV between them count as one.", "The highest power factor is sought among the dopings of 10¹⁷ to 10²¹ per cm³ that give the coefficient the carriers' own sign, and leave the Fermi level within 0.5 eV of the gap. At 300, 600 and 900 K it is still rising at one of those limits."]}, "run_times": {"this_property": ["r²SCAN+SOC single point with band energies, 2 runs (10 atoms, 4×4×4 k-mesh): 3 s (bands at 56 k-points) and 3 s (bands at 73 k-points) on one H100 GPU.", "r²SCAN+SOC single point with band energies (10 atoms, 4×4×4 k-mesh, bands at 15 k-points): 16 s on 4 vCPUs (Intel Xeon Platinum 8488C).", "BoltzTraP2, band interpolation and Boltzmann transport (10 atoms, 12 bands, 104 irreducible k-points): 7 s on 4 vCPUs (Intel Xeon).", "BoltzTraP2, band interpolation and search for valleys (10 atoms, 12 bands, 104 irreducible k-points): 3 s on 4 vCPUs (Intel Xeon).", "Together these used 1.7 vCPU-minutes and 6 s of an H100."]}}